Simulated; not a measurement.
{"property": "formation energy and charge levels of a defect in a 2D semiconductor or insulator", "host": "monolayer MoS₂ (2H)", "formula": "MoS2", "defect": "Ir on a site of S", "symbol": "Ir_S", "series": ["Atoms on a site of S, in monolayer MoS₂, with what is put in changing", "Monolayers with Ir on the site of an anion, with the host changing"], "method": "Plane-wave PAW DFT in our DFT code, on a free-standing monolayer that repeats only in its plane, with no symmetry and no vibrations. r²SCAN+rVV10 made 62 rough relaxations in a cell of 48 sites at one k-point, from different sites, remade bonds, random moves and net spins, and from the lowest neutral shapes among 120 relaxations in a learned potential. The search had no starts from the learned potential PET-MAD. In 3,051 other cases its starts gave a neutral form over 0.1 eV (4% of a typical gap) below the other first starts' in 1.0%, and such a form of another defect in 2.4%. That test covered only neutral states. r²SCAN+rVV10 relaxed the lowest few at each charge in the main cell of 108 sites at Γ, and HSE06, which has no dispersion here, relaxed the lowest few of those, and each charge's shape at the next. r²SCAN+rVV10 also tried HSE06's lowest. rev-vdW-DF2 relaxed only r²SCAN+rVV10's lowest, or failing that HSE06's. Each of these three functionals has its own lattice, which is held. Forces were brought under 0.025 eV/Å. The charges from −2 to +2 were tried. The screened hybrid is a single point on HSE06's structure. It is r²SCAN with a share of exact exchange that follows the sheet's calculated screening, from 6% at short range to 100% at long range. Spin–orbit coupling is only in the values that name it, which are single points with any moment along the normal. Each listed charge's lowest state in the main cell was tested by our DFT code's search for lower electronic states. A charged cell is corrected to a lone defect by our own form of the dielectric-slab correction (after Komsa and others, Phys. Rev. X 4, 031044), with r²SCAN+rVV10's static polarisabilities and the far atoms' potentials.", "lab_check_and_known_error": "This kind missed its lab check for levels, sites and ionisation energies, and passed it for the type of doping. The levels were measured by tunnelling in Mo and W dichalcogenides on substrates, while these sheets are free, and are themselves uncertain by 0.1 to 0.35 eV. With spin–orbit shifts added, HSE06's one-electron levels missed 21 measured depths by 0.30 eV on average (14% of the gap, against a mark of 10%), mostly by being shallower, and ordered 87% of clearly different pairs rightly. Its charge transition levels missed 12 by 0.29 eV (15%), the screened hybrid's by 0.27 (14%), and both ordered only 55% rightly. HSE06 had the measured type of doping in 24 of 26 cases, and the site, shape or spin in 10 of 14, some of them measured on thicker crystals, and two hosts' ionisation energies missed by 3% on average. Before doubtful measurements were set aside those were 25 of 29, 10 of 15 and, for three hosts, 6%. No formation energy was checked against a measurement. In r²SCAN+rVV10, and mostly in Mo and W dichalcogenides, a cell about twice as large moved formation energies and levels by 0.02 eV on average (under 1% of the mean energy or gap), though a shallow carrier's can move by 0.2. In that functional VASP repeated 49 formation energies to 0.02 eV on average (0.7% of their mean size), and 99 levels to under 0.01 eV (0.3% of the gap). In 59 cases from across this kind, a search with three times the starts found an HSE06 state that was over 0.1 eV lower (4% of a typical gap) at 10 of 195 charges, by up to 0.85 eV, though at none in a Mo or W dichalcogenide.", "definitions": "A defect counts as named while its guests stay near their sites and no other atom leaves its own by most of a bond. Other defects of the same atoms, such as swaps, weren't searched in full. Charge transition levels are thermodynamic, between the lowest shapes and spins found at each charge, and include the weakly screened energy of charging a sheet in vacuum. Of the band gaps, only the screened hybrid's and G₀W₀'s have that energy too, so a level just beyond another method's edge (a negative depth) can be inside a free sheet's gap. The screened hybrid's depths can be a few tenths of an eV too large, as its gap is mostly wider than G₀W₀'s and lacks spin–orbit coupling. A substrate or a dielectric would narrow the gap, and make donors and acceptors shallower. A carrier spreads over the cell if its mean weight on the outer half of the atoms is over 60% of that on all. A charge that is only such a carrier isn't counted, and a method that doesn't hold a charge has no value for its levels. A defect that is positive at mid-gap acts as a donor, and one that is negative as an acceptor, while a neutral one may still be a deep trap. There two charges are given where a level lies within 0.1 eV, and a neutral defect's spread carrier counts as given up. The screening length is 2π times the in-plane polarisability. One-electron levels are Kohn–Sham eigenvalues above that method's valence band, aligned by the far atoms with no charge correction. They're among the ten bands on either side of the last filled one, less those that spread over the cell. Without spin or spin–orbit coupling each holds two electrons. HSE06's solid reservoirs have r²SCAN+rVV10's cells, which are scaled to its own minimum unless they hold layers, chains or molecules. In a limit that is rich in one of the host's elements, the monolayer sets the other's, and no further compound is considered. A method in which the monolayer is unstable against its elements has no such limits. Heights count from the bent sheet, and nearest atoms are in Å from the defect's middle, with z along the normal. Moments are Hirshfeld's. A small v is a vacancy.", "notes": ["HSE06 suits metals poorly, so its formation energies that rest on metallic Ir are less sure, though the levels don't rest on that. In HSE06, r²SCAN+rVV10 and rev-vdW-DF2 that metal has a cohesion of about 6.4, 7.6 and 7.7 eV an atom.", "At the charge +2, HSE06 didn't hold a further hole at the defect.", "At the charge -2, r²SCAN+rVV10 didn't hold a further electron at the defect."], "host_values": {"lattice_constants_Å": {"HSE06": [3.15], "r²SCAN+rVV10": [3.172], "rev-vdW-DF2": [3.17]}, "bonds_in_HSE06_Å": {"Mo–S": [2.39]}, "band_gap_eV": {"HSE06": 2.22, "screened hybrid": 2.75, "r²SCAN+rVV10": 1.77, "rev-vdW-DF2": 1.73, "r²SCAN+rVV10 with spin–orbit coupling": 1.73, "G₀W₀ from r²SCAN, on HSE06's structure": 2.49}, "valence_band_from_the_vacuum_eV": {"HSE06": -6.38, "screened hybrid": -6.66, "r²SCAN+rVV10": -6.16, "rev-vdW-DF2": -6.16, "r²SCAN+rVV10 with spin–orbit coupling": -6.12}, "static_screening_length_in_r²SCAN+rVV10_Å": 42.2, "formation_energy_eV_per_formula_unit": {"HSE06": -2.92, "r²SCAN+rVV10": -2.78, "rev-vdW-DF2": -2.68}}, "formation_energy_when_neutral_eV": {"from fcc Ir and α-S": {"HSE06": 4.75, "r²SCAN+rVV10": 5.11, "rev-vdW-DF2": 4.93}, "on the two limits": "They are lower bounds, since a guest's own compounds with the host's elements may form first, which can raise them by several eV.", "Mo-rich, with Ir from fcc Ir": {"HSE06": 3.29, "r²SCAN+rVV10": 3.72, "rev-vdW-DF2": 3.59}, "S-rich, with Ir from fcc Ir": {"HSE06": 4.75, "r²SCAN+rVV10": 5.11, "rev-vdW-DF2": 4.93}}, "charge_with_the_Fermi_level_at_mid_gap": {"HSE06": "0", "screened hybrid": "0", "r²SCAN+rVV10": "0", "rev-vdW-DF2": "0"}, "charges_stable_within_the_gap": {"HSE06": [1, 0, -1], "screened hybrid": [1, 0, -1]}, "charge_transition_levels": [{"transition": "(+1/0)", "from_the_vacuum_eV": {"HSE06": -6.17, "screened hybrid": -6.12, "r²SCAN+rVV10": -6.12, "rev-vdW-DF2": -6.2, "r²SCAN+rVV10 with spin–orbit coupling": -6.11}, "above_the_valence_band_eV": {"HSE06": 0.21, "screened hybrid": 0.54, "r²SCAN+rVV10": 0.04, "rev-vdW-DF2": -0.04, "r²SCAN+rVV10 with spin–orbit coupling": 0.02}, "below_the_conduction_band_eV": {"HSE06": 2.01, "screened hybrid": 2.22, "r²SCAN+rVV10": 1.73, "rev-vdW-DF2": 1.76, "r²SCAN+rVV10 with spin–orbit coupling": 1.71}}, {"transition": "(0/-1)", "from_the_vacuum_eV": {"HSE06": -4.79, "screened hybrid": -4.84, "r²SCAN+rVV10": -4.91, "rev-vdW-DF2": -5.06, "r²SCAN+rVV10 with spin–orbit coupling": -4.88}, "above_the_valence_band_eV": {"HSE06": 1.58, "screened hybrid": 1.82, "r²SCAN+rVV10": 1.25, "rev-vdW-DF2": 1.1, "r²SCAN+rVV10 with spin–orbit coupling": 1.25}, "below_the_conduction_band_eV": {"HSE06": 0.64, "screened hybrid": 0.93, "r²SCAN+rVV10": 0.52, "rev-vdW-DF2": 0.63, "r²SCAN+rVV10 with spin–orbit coupling": 0.48}}], "agreement_of_the_methods": "HSE06, r²SCAN+rVV10 and rev-vdW-DF2 agree on the sign of the formation energy from the elements, and span 0.36 eV, or 7% of the largest. HSE06, screened hybrid, r²SCAN+rVV10 and rev-vdW-DF2 agree on its charge at mid-gap. From the vacuum, the 4 functionals' (+1/0) levels span 0.08 eV, or 4% of HSE06's gap. From the vacuum, the 4 functionals' (0/-1) levels span 0.27 eV, or 12% of HSE06's gap.", "states": [{"charge": 1, "method": "HSE06", "net_spin_μB": 2, "structure": "One Ir lies 0.30 Å outwards and 0.08 Å sideways from a site of S, with 3 Mo at 2.59 (×2) and 2.66 Å.", "largest_moments_μB": ["Ir 1.55", "Mo 0.10", "Mo 0.10"], "Bader_charges_e": ["Ir -0.07"], "one_electron_levels_in_the_gap_eV": {"HSE06": ["1.79 (×2): up, empty, 59% on Mo, 26% on S, 15% on Ir", "1.01: down, empty, 60% on Ir, 23% on Mo, 17% on S", "1.09: down, empty, 65% on Ir, 20% on Mo, 15% on S", "1.89: down, empty, 59% on Mo, 24% on S, 16% on Ir", "1.92: down, empty, 59% on Mo, 24% on S, 17% on Ir"], "r²SCAN+rVV10 with spin–orbit coupling": ["0.35: empty", "0.41: empty", "1.30: empty", "1.38: empty", "1.41: empty", "1.50: empty"]}, "charge_correction_eV": 0.81, "nearest_atoms": ["Ir 0.00 0.00 1.80", "Mo -1.63 0.94 -0.07", "Mo -0.07 -1.76 -0.10", "Mo 1.49 0.94 -0.10", "S 3.02 0.02 1.50", "S 1.49 -2.63 1.50", "S -3.17 0.03 1.51", "S -1.61 2.73 1.51", "S 1.47 2.73 1.50", "S -1.63 -2.64 1.50", "S -0.07 0.04 -1.63"]}, {"charge": 0, "method": "HSE06", "net_spin_μB": 1, "structure": "One Ir lies 0.26 Å outwards and 0.06 Å sideways from a site of S, with 3 Mo at 2.54 and 2.62 (×2) Å.", "largest_moments_μB": ["Ir 0.91"], "Bader_charges_e": ["Ir -0.26"], "one_electron_levels_in_the_gap_eV": {"HSE06": ["0.04: up, filled, 56% on Mo, 28% on S, 16% on Ir", "2.13 (×2): up, empty, 68% on Mo, 22% on S, 10% on Ir", "0.09: down, filled, 49% on Mo, 32% on Ir, 19% on S", "0.18: down, filled, 42% on Ir, 36% on Mo, 22% on S", "1.78: down, empty, 61% on Ir, 22% on Mo, 17% on S"], "r²SCAN+rVV10 with spin–orbit coupling": ["0.10: filled", "0.16: filled", "0.24: filled", "0.41: filled", "0.88: empty", "1.59: empty", "1.63: empty"]}, "nearest_atoms": ["Ir 0.00 0.00 1.77", "Mo 0.00 -1.74 -0.08", "Mo -1.60 0.96 -0.06", "Mo 1.60 0.96 -0.07", "S -1.57 -2.60 1.50", "S 1.56 -2.61 1.50", "S 1.56 2.73 1.52", "S -1.56 2.73 1.52", "S 3.12 0.06 1.51", "S -3.12 0.06 1.51", "S 0.00 0.07 -1.59"]}, {"charge": -1, "method": "HSE06", "net_spin_μB": 0, "structure": "One Ir lies 0.19 Å outwards from a site of S, with 3 Mo at 2.55 Å.", "Bader_charges_e": ["Ir -0.44"], "one_electron_levels_in_the_gap_eV": {"HSE06": ["0.65: filled, 52% on Ir, 29% on Mo, 20% on S", "0.71 (×2): filled, 54% on Ir, 29% on Mo, 17% on S"], "r²SCAN+rVV10 with spin–orbit coupling": ["0.58 (×2): filled", "0.65 (×2): filled", "1.00 (×2): filled"]}, "charge_correction_eV": 0.73, "nearest_atoms": ["Ir 0.00 0.00 1.71", "Mo 0.00 -1.84 -0.05", "Mo 1.60 0.92 -0.05", "Mo -1.60 0.92 -0.05", "S 1.55 -2.69 1.51", "S -3.11 0.00 1.51", "S -1.55 -2.69 1.51", "S -1.55 2.69 1.51", "S 3.11 0.00 1.51", "S 1.56 2.69 1.51", "S 0.00 0.00 -1.56"]}], "run_times": ["r²SCAN+rVV10 single point in our DFT code (48 atoms): 16 s on 4 vCPUs (AMD EPYC).", "r²SCAN+rVV10 rough relaxations of the search, up to eight in turn, in our DFT code, 14 runs (48 atoms): 123 to 1,785 s each on 4 vCPUs (AMD EPYC 9755).", "relaxations with a learned potential, and not DFT (48 atoms): 2 s on one shared H100.", "r²SCAN+rVV10 single point in our DFT code, 5 runs (108 atoms): 28 to 216 s each on 16 vCPUs (AMD EPYC, AMD EPYC 9755).", "r²SCAN+rVV10 relaxation in our DFT code, 8 runs (108 atoms): 100 to 390 s each on 16 vCPUs (AMD EPYC 9755, Intel Xeon 6975P-C, Intel Xeon Platinum 8488C).", "HSE06 single point in our DFT code (108 atoms): 13 s on one H200.", "HSE06 relaxation in our DFT code, 4 runs (108 atoms): 13 to 31 s each on one H100.", "HSE06 search for a lower electronic state in our DFT code, 3 runs (108 atoms): 40 to 54 s each on one H100.", "r²SCAN+rVV10 search for a lower electronic state in our DFT code, 3 runs (108 atoms): 373 to 570 s each on 16 vCPUs (AMD EPYC 9755, Intel Xeon 6975P-C).", "screened hybrid single point in our DFT code (108 atoms): 24 s on one H200.", "screened hybrid single point with a search for a lower electronic state in our DFT code, 3 runs (108 atoms): 46 to 149 s each on one H100.", "rev-vdW-DF2 single point in our DFT code (108 atoms): 21 s on 16 vCPUs (AMD EPYC).", "rev-vdW-DF2 relaxation with a search for a lower electronic state in our DFT code, 3 runs (108 atoms): 77 to 334 s each on 16 vCPUs (AMD EPYC 9755).", "r²SCAN+rVV10 spin–orbit single point in our DFT code (108 atoms): 11 s on one H200.", "r²SCAN+rVV10 spin–orbit single point with a search for a lower electronic state in our DFT code, 3 runs (108 atoms): 20 to 41 s each on one H100."]}